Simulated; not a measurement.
{"formula": "V2CrRu3", "space_group": "Cmmm", "property": "magnetic ground state among collinear orders", "method": {"name": "r²SCAN", "program": "dft", "known_error": "On metals of V to Ni other than oxides and halides in our tests, it told rightly whether a magnet has a net moment or is an antiferromagnet in 82 of 96, made strong magnets' net moments 14% too large on average, and gave moments to 13 of 22 that have no magnetic order. Its competing phases and elements may have used any of our builds. Put on one zero, their energies agreed within 0.13 meV per atom in nine of ten, but about one magnetic run in fifty ended in another state."}, "notes": ["The moments are spins alone, and a site's is that within a sphere whose radius is about 0.4 of its atom's shortest bond.", "A label such as Ru1 counts that element's sites, in the structure's order.", "The polarisation is averaged over about 0.1 eV.", "Moments that are too large can reverse the polarisation's sign, as they do in iron.", "r²SCAN puts the magnetic metals Cr, Fe and Co too low in energy beside many of their compounds, so one that has been made can seem unstable, most of all where that element is among its competing phases.", "In our tests r²SCAN made most magnetic metals' net moments too large, a few by over half. A weak moment can be several times too large, and even a large one may not be real."], "caution": "Some of these results are doubtful; see the notes after them.", "structure": {"cell": {"a": 4.249, "b": 12.624, "c": 3.003}, "sites": [["V", "4i", 0, 0.3379, 0], ["Cr", "2a", 0, 0, 0], ["Ru", "2c", 0.5, 0, 0.5], ["Ru", "4j", 0, 0.1721, 0.5]], "relaxed_in": "r²SCAN", "starting_structure": "a calculated one from the Alexandria database"}, "values": {"magnetic_order": "ferromagnetic", "kind_of_order_is_decided_in_this_method": true, "net_moment_μB_per_formula_unit": 3.66, "magnetisation_T": 0.53, "site_moments_μB": {"V": 0.49, "Cr": 2.8, "Ru1": -0.05, "Ru2": -0.15}, "spin_polarisation_at_fermi_level_percent": 67, "list_of_orders": [{"order": "parallel spins", "energy_meV_per_magnetic_atom": 0}, {"order": "spins opposed in all of the Cr–Cr pairs at 3.01 Å and half at 6.66 Å", "energy_meV_per_magnetic_atom": 38}, {"order": "spins opposed in none of the Cr–Cr pairs at 3.01 Å and half at 6.66 Å", "energy_meV_per_magnetic_atom": 44}, {"order": "spins opposed in none of the Cr–Cr pairs at 3.01 Å and all at 6.66 Å", "energy_meV_per_magnetic_atom": 87}]}, "ground_state": {"method": "r²SCAN", "program": "dft", "energy_above_hull_meV_per_atom": 48}, "notes_on_the_results": {"notes": ["By their coarse meshes of k-points, the list's energies can be several meV off.", "This is the lowest state found from 11 collinear starts. The list's distances and energies, per Cr, are from rougher runs with fewer k-points, on the structure relaxed from parallel spins. With the two compared states relaxed and with the full k-points, the best other state lies 36 meV per Cr higher. The list leaves out further states, from +95 up."]}}